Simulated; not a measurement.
{"material": "Cmcm TaB(010) on P-3m1 Ta₂C(10-10)", "family": "joints between two conductors", "design": {"substrate": "Ta2C", "film": "TaB", "fit": 1}, "method": "One abrupt interface between two stoichiometric slabs in vacuum, at 0 K, with the film strained to the substrate. Indices are on the axes of each space group's standard setting. Each crystal was relaxed beforehand in r²SCAN+rVV10 in VASP. The learned potential PET-MAD ranked its faces and endings, and with D3 chose the arrangement, and but for magnetic metals and some other magnets set the film's thinning and inner displacements and each slab's far face, which DFT holds as they are. r²SCAN+rVV10 in our DFT code (PAW, 480 eV, dipole correction) relaxed up to 6 Å on each side of the interface, and the same atoms of each slab alone, for up to three pairs of endings. The values are those of the pair whose joined cell has the lowest energy in that DFT, once their unlike far faces are allowed for. The joined cells have the same atoms, and what one far face costs more than another is taken from single points of the same method, on slabs as wide as one repeat of the ending, which have those far faces, as the potential relaxed them, under the same top. A pair whose interface has other shares of the elements can't be compared in that way. It is placed by its work of separation less the cost of its two cuts, which is the potential's with the bare slabs' gain in DFT taken off, against a pair that differs from it in nothing else, and where two do, against the one that puts it further forward.", "check_against_measurements": {"summary": "The works were compared with published values for 30 pairs. The 6 pairs of solid elements, whose values rest on estimated surface energies, were 0.27 J/m² off (root mean square), but the 24 of a metal on a carbide, nitride or boride, mostly measured as liquid drops and then raised by 28% (the median by which the solid metals' calculated surface energies exceed their liquids' measured surface tensions), were 1.3 J/m² too high on average, and their differences hardly beat predicting none (1.15 against 1.26 J/m²). The work functions of 41 faces, nearly all of elements, were 0.31 eV off, and 0.11 eV too low on average. Works between other compounds, and the distance, are unchecked. About a fifth of the library was added after this comparison: most of its magnets, ordered alloys and semimetals, every crystal of over 24 atoms, and those with Pr, Nd or a noble gas.", "properties": {"work of separation": {"bar": "missed, with an error in a change of 1.18 J/m², against a bar of 0.45 and 1.44 for predicting no change", "least_change_taken_as_resolved": "1.45 J/m²"}, "contact potential": {"bar": "missed, with an error in a change of 0.41 eV, against a bar of 0.30 and 0.82 for predicting no change", "least_change_taken_as_resolved": "0.45 eV"}}}, "warnings": ["Nothing tests how far the two crystals would react in time, or whether this interface could be grown. Other faces, endings or oxygen contents can give very different values."], "caution": "Some of these results are doubtful; see the notes after them.", "substrate": {"formula": "Ta2C", "space_group": "P-3m1", "lattice_lengths_A": [3.103, 3.103, 4.935], "face": "(10-10)", "cells_in_the_ending": 1, "outer_planes_before_relaxing": "Ta, Ta at 0.9 Å, C at 1.8 Å, Ta at 2.7 Å", "on_the_relaxed_bare_face": "each element's outermost atom lies at a depth of 0.0 Å for Ta and 1.7 Å for C", "bare_work_function_eV": 4.32}, "film": {"formula": "TaB", "space_group": "Cmcm", "lattice_lengths_A": [3.273, 8.664, 3.15], "face": "(010)", "cells_in_the_ending": 1, "outer_planes_before_relaxing": "B, Ta at 0.7 Å, Ta at 2.5 Å", "on_the_relaxed_bare_face": "each element's outermost atom lies at a depth of 0.0 Å for B and 0.4 Å for Ta", "note": "The lattice lengths are the unstrained crystal's, and the bare levels the strained film's.", "bare_work_function_eV": 4.93}, "fit": "3 cells of TaB(010) on 2 of Ta₂C(10-10), with [001] along [1-210], in 30.6 Å² and 66 atoms; the film is strained by +0.5% and −1.5% in the plane and +0.4% along its normal", "values": {"work_of_separation_J_per_m2": 5.61, "shortest_distance_across_A": 2.11, "contact_potential_eV": 0.61}, "standard_errors": {"work_of_separation_J_per_m2": 0.04, "contact_potential_eV": 0.55, "shortest_distance_across_A": 0.3}, "definitions": {"work_of_separation_J_per_m2": "The energy to part the interface into two relaxed slabs, with the film still strained.", "shortest_distance_across_A": "The shortest distance between an atom of the substrate and one of the film.", "contact_potential_eV": "The film's work function less the substrate's, on the bare faces that join.", "standard_errors": "Rough allowances for tied endings, a field in a slab, charge in r²SCAN's bands or a semimetal's gap on the k-mesh. They aren't statistical, and leave out the method's own error."}, "search": ["the learned potential PET-MAD, with D3's dispersion, relaxed 48 placings of 6 pairs of endings, and has a work of separation of 6.29 J/m² for this one", "Ta₂C ends, before relaxing and in one cell of its face, in Ta, Ta at 0.9 Å, C at 1.8 Å, Ta at 2.7 Å", "TaB ends, before relaxing and in one cell of its face, in B, Ta at 0.7 Å, Ta at 2.5 Å"], "other_endings": ["in the same DFT with Ta₂C ending in C, Ta at 0.9 Å, Ta at 1.8 Å, C at 2.7 Å, which ranks 0.05 J/m² behind: contact potential −0.49 eV and work of separation 5.52 J/m², with a bare work function of 5.42 eV for Ta₂C and B–C nearest across (its joined cell's furthest atom, of C, moved 0.62 Å)", "in the same DFT with TaB ending in Ta, B at 0.7 Å, B at 1.8 Å, Ta at 2.5 Å, which ranks 0.29 J/m² behind: contact potential +0.13 eV and work of separation 5.96 J/m², with a bare work function of 4.45 eV for TaB and B–Ta nearest across (its joined cell's furthest atom, of Ta, moved 0.32 Å)", "another pair of endings ties with the first in this ranking, so its values could have come first"], "bonding": "shortest distance across 2.11 Å (B–Ta, the film's atom first); contacts within 1.17 times their covalent radii and 0.7 Å of both atoms' shortest: B–Ta 22.9 per nm² at 2.11–2.53 Å, Ta–Ta 13.1 per nm² at 2.80–2.89 Å", "structure": {"cell_A": [[3.103, 0.0, 0.0], [0.0, 9.87, 0.0], [0.0, 0.0, 38.4]], "symbols": "C Ta Ta C Ta Ta C Ta Ta C Ta Ta C Ta Ta C Ta Ta C Ta Ta C Ta Ta C Ta Ta C Ta Ta B Ta Ta B B Ta Ta B B Ta Ta B B Ta Ta B B Ta Ta B B Ta Ta B B Ta Ta B B Ta Ta B B Ta Ta B", "substrate_atoms": 30, "positions_from_the_learned_potential_A": [[1.55, 9.74, 6.52], [3.1, 3.73, 7.23], [1.55, 1.2, 8.08], [3.1, 9.85, 9.01], [1.55, 3.67, 9.96], [3.1, 1.25, 10.81], [1.55, 0.0, 11.71], [3.1, 3.68, 12.61], [1.55, 1.25, 13.5], [0.0, 9.85, 14.38], [1.55, 3.76, 15.43], [0.0, 1.37, 16.05], [1.55, 0.13, 16.95], [0.0, 3.98, 18.23], [1.56, 1.65, 18.43], [1.55, 4.8, 6.52], [3.1, 8.66, 7.23], [1.55, 6.13, 8.08], [3.1, 4.92, 9.01], [1.55, 8.6, 9.96], [3.1, 6.19, 10.81], [1.55, 4.94, 11.71], [3.1, 8.62, 12.61], [1.55, 6.19, 13.5], [0.0, 4.94, 14.42], [1.55, 8.65, 15.36], [3.1, 6.28, 16.14], [1.55, 5.11, 17.14], [0.0, 9.13, 18.24], [1.54, 6.65, 18.66], [0.01, 8.21, 31.88], [1.56, 6.56, 31.5], [0.01, 8.21, 29.6], [1.56, 6.56, 28.91], [0.01, 6.56, 27.84], [1.56, 4.92, 27.11], [0.01, 6.56, 25.33], [1.56, 4.88, 24.58], [0.01, 8.23, 23.54], [1.56, 6.56, 22.93], [0.01, 8.16, 20.96], [1.56, 6.57, 20.79], [0.01, 4.92, 31.88], [1.56, 3.27, 31.5], [0.01, 4.92, 29.6], [1.56, 3.27, 28.91], [0.01, 3.27, 27.84], [1.56, 1.63, 27.11], [0.01, 3.25, 25.28], [1.56, 1.63, 24.5], [0.01, 4.89, 23.53], [1.56, 3.27, 22.72], [0.01, 4.99, 20.91], [1.56, 3.34, 20.16], [0.01, 1.63, 31.88], [1.56, 9.85, 31.5], [0.01, 1.63, 29.6], [1.56, 9.85, 28.91], [0.01, 9.85, 27.84], [1.56, 8.21, 27.11], [0.01, 0.01, 25.28], [1.56, 8.24, 24.59], [0.01, 1.63, 23.47], [1.56, 9.85, 22.73], [0.01, 1.62, 20.78], [1.56, 9.78, 20.15]], "relaxed_positions_A": [[1.55, 9.74, 6.52], [3.1, 3.73, 7.23], [1.55, 1.2, 8.08], [3.1, 9.85, 9.01], [1.55, 3.67, 9.96], [3.1, 1.25, 10.81], [1.55, 0.0, 11.71], [3.1, 3.68, 12.61], [1.55, 1.25, 13.5], [0.0, 9.84, 14.37], [1.55, 3.74, 15.43], [0.0, 1.34, 16.06], [1.55, 0.12, 16.98], [0.0, 3.99, 18.25], [1.55, 1.66, 18.47], [1.55, 4.8, 6.52], [3.1, 8.66, 7.23], [1.55, 6.13, 8.08], [3.1, 4.92, 9.01], [1.55, 8.6, 9.96], [3.1, 6.19, 10.81], [1.55, 4.94, 11.71], [3.1, 8.62, 12.61], [1.55, 6.19, 13.5], [0.0, 4.93, 14.41], [1.55, 8.65, 15.38], [3.1, 6.26, 16.15], [1.55, 5.09, 17.13], [0.0, 9.11, 18.27], [1.55, 6.64, 18.7], [0.01, 8.21, 31.94], [1.56, 6.56, 31.56], [0.0, 8.21, 29.65], [1.55, 6.56, 28.96], [0.0, 6.56, 27.9], [1.55, 4.92, 27.17], [0.0, 6.56, 25.39], [1.55, 4.88, 24.64], [0.0, 8.23, 23.57], [1.55, 6.56, 22.97], [0.0, 8.16, 21.0], [1.55, 6.57, 20.81], [0.01, 4.92, 31.94], [1.56, 3.27, 31.56], [0.0, 4.92, 29.65], [1.55, 3.27, 28.96], [0.0, 3.27, 27.9], [1.55, 1.63, 27.17], [0.0, 3.24, 25.34], [1.55, 1.63, 24.55], [0.0, 4.89, 23.57], [1.55, 3.26, 22.75], [0.0, 4.98, 20.96], [1.55, 3.34, 20.14], [0.01, 1.63, 31.94], [1.56, 9.85, 31.56], [0.0, 1.63, 29.65], [1.55, 9.85, 28.96], [0.0, 9.85, 27.9], [1.55, 8.21, 27.17], [0.0, 0.01, 25.34], [1.55, 8.24, 24.64], [0.0, 1.63, 23.51], [1.55, 9.85, 22.75], [0.0, 1.61, 20.8], [1.55, 9.77, 20.12]], "largest_force_eV_per_A": 0.024}, "notes_on_the_results": {"warnings": ["The pairs of endings don't all have the same shares of the elements at their interfaces. Between those that differ, the true order depends on the elements' chemical potentials, which the ranking leaves out.", "The comparison with measurements ranked the pairs of endings by their works of separation less the learned potential's costs of cutting their faces, and wasn't repeated with this ranking."]}, "run_times": ["structure search with the learned potential PET-MAD and D3 (66 atoms): 129 s on 16 vCPUs (AMD EPYC).", "r²SCAN+rVV10 relaxation of a slab in our DFT code, 7 runs (30 to 66 atoms): 39 to 145 s each on 16 vCPUs (AMD EPYC, Intel Xeon).", "r²SCAN+rVV10 single point of a slab in our DFT code, 7 runs (30 to 66 atoms): 35 to 155 s each on 16 vCPUs (Intel Xeon).", "r²SCAN+rVV10 single points of two or three slabs that differ in their far faces, for the ranking, in our DFT code (12 to 16 atoms): 29 s on 16 vCPUs (Intel Xeon)."]}